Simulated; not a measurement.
{"formula": "Re3N", "space_group": "P-6m2", "property": "phonon-limited electrical resistivity", "method": {"name": "Harmonic phonons and their coupling to the electrons by linear response in r²SCAN, without spin–orbit coupling, and then the Boltzmann equation, whose result our own script scales to the converged plasma energy", "program": "dft", "known_error": "In our tests it gave 0.35 to 1.6 times the measured resistivities of 37 compounds, and typically 0.85 times."}, "notes": ["The mesh of phonons stands for a supercell 11 Å wide. The electrons' smearing of 0.4 eV, with which the phonons were calculated, can hide a weak charge-density wave. For the sums over the Fermi surface, the phonons and their coupling were interpolated onto a much denser mesh.", "The resistivity that is given without an axis is the inverse of the conductivity's mean over directions, the mean free path is a mean too, and the plasma energy a root mean square.", "The mean free path isn't scaled to the converged plasma energy, and its convergence with the mesh for the Fermi surface wasn't checked. With an eighth of the points on the mesh for the Fermi surface, the resistivity comes out within 1%, and the wire's differs by under 1%. The full mesh's density of states is within 3% of the converged one. The phonons' own mesh wasn't refined.", "Spin–orbit coupling is left out, which may matter with Re.", "In our tests on 20 superconductors, λ in r²SCAN was typically 1.5 times the value inferred from experiment."], "values": {"resistivity_300K_microohm_cm": 14, "resistivity_by_axis_300K_microohm_cm": {"a": 17, "c": 11}, "resistivity_rise_300K_percent_per_K": 0.4, "resistivity_77K_microohm_cm": 1.6, "resistivity_of_8nm_wire_along_best_of_three_axes_300K_microohm_cm": 14, "current_weighted_mean_free_path_300K_nm": 6.5, "drude_lifetime_300K_fs": 8.8, "electronic_thermal_conductivity_by_wiedemann_franz_300K_W_per_m_K": 51, "plasma_energy_eV": 6.3, "plasma_energy_by_axis_eV": {"a": 5.7, "c": 7.2}, "root_mean_square_fermi_speed_1e6_m_per_s": 0.66, "states_of_both_spins_at_fermi_level_per_eV_per_atom": 0.41, "electron_phonon_coupling_lambda": 0.49, "transport_electron_phonon_coupling": 0.53, "phonon_energy_below_which_half_of_the_transport_coupling_lies_meV": 22, "phonon_energy_below_which_half_of_the_resistivity_at_77K_lies_meV": 19}, "structure": {"cell": {"a": 2.813, "c": 7.131}, "sites": [["Re", "1a", 0, 0, 0], ["Re", "2h", "1/3", "2/3", 0.3014], ["N", "1b", 0, 0, 0.5]], "relaxed_in": "r²SCAN", "starting_structure": "a calculated one from the Materials Project"}, "ground_state": {"method": "r²SCAN", "program": "dft", "energy_above_hull_meV_per_atom": 0, "magnetic_order": "none"}, "notes_on_the_results": {"notes": ["In μΩ cm, the resistivity is 1207 times the transport coupling, λ_tr, over the square of the plasma energy in eV, times 0.89 for how fully 300 K excites the phonons, and times 0.98 for the rest: the current favours the states that scatter least, and the bands change within kT of the Fermi level. The rise with temperature and the value at 77 K are by Ziman's formula, which at 77 K lay 10 to 80% above the full Boltzmann equation in our tests.", "The wire is a square one along c, the best of three directions at right angles, whose walls scatter every electron diffusely. Wires in other directions may differ: in our two tests on cubic metals, they gave up to 7% more in NiAl, and about twice as much in ReO₃."]}, "run_times": {"this_property": ["r²SCAN single point (4 atoms, 256 k-points): 6 s on 4 vCPUs (Intel Xeon).", "r²SCAN relaxation (4 atoms, 1,014 k-points, 5 steps): 14 s on 4 vCPUs (Intel Xeon).", "r²SCAN relaxation (4 atoms, 5,760 k-points, 5 steps): 12 s on 16 vCPUs (Intel Xeon).", "r²SCAN DFPT electron–phonon coupling with its ground state, Boltzmann resistivity and Eliashberg equations (4 atoms, 864 k-points, 32-point q-mesh, 16,384-point fine k- and q-mesh): 8.2 min on 16 vCPUs (Intel Xeon).", "Together these used 2.3 vCPU-hours."]}}